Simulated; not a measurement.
{"formula": "Li3AsO4", "space_group": "Pmn2_1", "property": "electronic permittivity and Born charges", "method": {"name": "HSE06 perturbation theory, with the ions held, on the structure from r²SCAN", "program": "dft", "known_error": "In our tests of HSE06 on 19 crystals without moments, the electronic permittivity was typically 2% from the measured one, and at worst 35% too low."}, "notes": ["The indices and the reflectance, at normal incidence, hold well below the gap and above the vibrations, and the polarisability is by Clausius and Mossotti's relation. A single permittivity is a mean over directions, and the single index and the reflectance follow from the mean electronic permittivity. The principal indices are listed lowest first, and the birefringence is their spread.", "Tensors have x along a and y in the plane of a and b, and a Born tensor is that of the atom at its site's listed position, with a row for each direction of the field. An element's sites are numbered in the structure's order.", "The structure's stability wasn't tested in HSE06.", "The remaining notes are on the crystal's structure and ground state.", "The gap in r²SCAN is typically 20 to 30% too narrow, by our tests."], "values": {"electronic_permittivity": 2.6, "refractive_index": 1.61, "principal_refractive_indices": [1.603, 1.61, 1.623], "birefringence": 0.02, "reflectance_below_the_gap": 0.055, "electronic_polarisability_Å3_per_formula_unit": 6.88, "electronic_permittivity_tensor": [[2.59, 0, 0], [0, 2.57, 0], [0, 0, 2.63]], "born_charges_e": [{"site": "Li1", "mean": 1.05, "tensor": [[1.19, 0, 0], [0, 0.9, 0.03], [0, -0.14, 1.07]]}, {"site": "Li2", "mean": 1.04, "tensor": [[0.96, -0.09, -0.09], [0.09, 1.12, 0.02], [0.11, -0.07, 1.04]]}, {"site": "As", "mean": 3.15, "tensor": [[3.21, 0, 0], [0, 2.96, -0.01], [0, 0.03, 3.28]]}, {"site": "O1", "mean": -1.56, "tensor": [[-1.34, 0, 0], [0, -1.9, -0.22], [0, -0.2, -1.43]]}, {"site": "O2", "mean": -1.56, "tensor": [[-1.33, 0, 0], [0, -1.21, 0.01], [0, -0.01, -2.13]]}, {"site": "O3", "mean": -1.59, "tensor": [[-1.82, 0.33, -0.22], [0.23, -1.5, 0.1], [-0.23, 0.09, -1.44]]}]}, "structure": {"cell": {"a": 6.25, "b": 5.366, "c": 4.943}, "sites": [["Li", "2a", 0, 0.1655, 0], ["Li", "4b", 0.2478, 0.331, 0.4999], ["As", "2a", 0, 0.8296, 0.4924], ["O", "2a", 0, 0.1285, 0.602], ["O", "2a", 0, 0.8245, 0.1498], ["O", "4b", 0.2219, 0.6804, 0.6047]], "relaxed_in": "r²SCAN", "starting_structure": "a calculated one from the Materials Project"}, "ground_state": {"method": "r²SCAN", "program": "dft", "energy_above_hull_meV_per_atom": 0, "magnetic_order": "none"}, "run_times": {"this_property": ["HSE06 single point (16 atoms, 3×3×3 k-mesh): 14 s on 16 vCPUs (AMD EPYC).", "HSE06 DFPT permittivity and Born charges with their ground state (16 atoms, 3×3×3 k-mesh, further k-points of its own for the field's response): 32 s on 16 vCPUs (AMD EPYC).", "Together these used 12 vCPU-minutes."]}}